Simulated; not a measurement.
{"formula": "Rb2TlSb2", "space_group": "C2/m", "property": "electric field gradients and quadrupole couplings", "method": {"name": "r²SCAN+rVV10", "program": "dft", "known_error": "In our tests on 74 crystals, 83 quadrupole couplings of various elements lay typically 10% from the measured ones, and within 25% four times in five, though small ones can be far off."}, "notes": ["The gradients are for atoms at rest. Vzz is the tensor's principal value of largest size. A coupling is the size of eQVzz/h, for the isotope's tabulated quadrupole moment Q (Stone, IAEA, INDC(NDS)-0833, 2021). A site's number counts its element's sites in the structure's order.", "Spin–orbit coupling is left out, which can move the gradients at and beside Tl and Sb. In our tests it moved some heavy elements' by next to nothing, and Bi's in Bi₂Se₃ by over half.", "We haven't compared a gradient at Tl with measurement, so the known error doesn't cover it."], "caution": "Some of these results are doubtful; see the notes after them.", "values": {"sites": {"Rb1": {"Vzz_1e21_V_per_m2": 3.73, "asymmetry": 0.33, "isotope": "87Rb", "quadrupole_coupling_size_MHz": 12.0, "highest_NQR_line_MHz": 6.13}, "Rb2": {"Vzz_1e21_V_per_m2": 1.15, "asymmetry": 0.6, "isotope": "87Rb", "quadrupole_coupling_size_MHz": 3.7, "highest_NQR_line_MHz": 1.96}, "Tl": {"Vzz_1e21_V_per_m2": -16.0, "asymmetry": 0.8}, "Sb1": {"Vzz_1e21_V_per_m2": -21.8, "asymmetry": 0.95, "Vzz_axis": "at 81° to its shortest bond (to Sb)", "isotope": "121Sb", "quadrupole_coupling_size_MHz": 286, "highest_NQR_line_MHz": 76.3}, "Sb2": {"Vzz_1e21_V_per_m2": -34.9, "asymmetry": 0.87, "Vzz_axis": "along b", "isotope": "121Sb", "quadrupole_coupling_size_MHz": 458, "highest_NQR_line_MHz": 124}}}, "structure": {"cell": {"a": 12.433, "b": 5.805, "c": 12.275, "beta": 120.4}, "sites": [["Rb", "4i", 0.0061, 0, 0.1861], ["Rb", "4i", 0.1822, 0, 0.6005], ["Tl", "4i", 0.2753, 0, 0.1399], ["Sb", "4i", 0.3697, 0, 0.9469], ["Sb", "4i", 0.4825, 0, 0.6059]], "relaxed_in": "r²SCAN+rVV10", "starting_structure": "a calculated one from the Alexandria database"}, "ground_state": {"method": "r²SCAN+rVV10", "program": "dft", "energy_above_hull_meV_per_atom": 44, "magnetic_order": "none"}, "notes_on_the_results": {"notes": ["By Löwdin's projections, Sb1's p orbital along the axis of Vzz holds 1.38 electrons, and the two across it 1.10 each on average; Sb2's p orbital along the axis of Vzz holds 1.66 electrons, and the two across it 1.15 each on average. These counts move charge from anions to cations, so they compare only between sites with like neighbours, and to about 0.03 electron. In our tests such counts followed large changes of a gradient, but not always those of about 10%.", "At Rb1, Rb2 and Tl, a coarser mesh of k-points may change the gradient by up to a quarter, or by 0.04 × 10²¹ V/m² where it is small.", "Where the asymmetry is near 1, Vzz's sign and axis say little."]}, "run_times": {"this_property": ["r²SCAN+rVV10 single point with electric field gradients, 2 runs (10 atoms): 21 s (1,152 k-points) and 38 s (540 k-points) on 16 vCPUs.", "r²SCAN+rVV10 single point (10 atoms, 288 k-points): 34 s on 16 vCPUs (Intel Xeon).", "Together these used 25 vCPU-minutes."]}}